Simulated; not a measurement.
{"formula": "BaSrRu2O8", "space_group": "R-3", "property": "dielectric response", "method": {"name": "r²SCAN finite displacements for the vibrations and the Born charges, by forces and Berry phases, and HSE06 perturbation theory for the electronic permittivity, at 0 K, in its magnetic order", "program": "dft", "known_error": "In our tests of this method on magnetic insulators in which HSE06 gave a value, most of them with a U, the electronic permittivity was typically 5% from the measured one (12 crystals, whose mean errors reached 10%), and the static one typically 7% (15, many measured at room temperature, whose mean errors reached 21%), but no tested crystal had a moment on a 4d or 5d metal."}, "notes": ["Perturbation theory here doesn't take r²SCAN with spin, so the electronic permittivity is HSE06's, on the same structure.", "The indices and the reflectance, at normal incidence, hold well below the gap and above the vibrations, and the polarisability is by Clausius and Mossotti's relation. A single permittivity is a mean over directions, and the single index and the reflectance follow from the mean electronic permittivity. The principal indices are listed lowest first, and the birefringence is their spread.", "Tensors have x along a and y in the plane of a and b, and a Born tensor is that of the atom at its site's listed position, with a row for each direction of the field. An element's sites are numbered in the structure's order.", "The listed frequencies are harmonic, at Γ and transverse, with each degenerate set given once. Stability away from Γ wasn't calculated.", "The remaining notes are on the crystal's structure and ground state.", "r²SCAN can choose the wrong magnetic order, or give one to a crystal that really has none."], "caution": "Some of these results are doubtful; see the notes after them.", "values": {"static_permittivity": null, "electronic_permittivity": 3.44, "ionic_permittivity": null, "refractive_index": 1.86, "principal_refractive_indices": [1.801, 1.882, 1.882], "birefringence": 0.081, "reflectance_below_the_gap": 0.09, "electronic_polarisability_Å3_per_formula_unit": 20.9, "static_permittivity_tensor": null, "electronic_permittivity_tensor": [[3.54, 0, 0], [0, 3.54, 0], [0, 0, 3.24]], "born_charges_e": [{"site": "Ba", "mean": 2.61, "tensor": [[2.88, -0.29, 0], [0.29, 2.88, 0], [0, 0, 2.08]]}, {"site": "Sr", "mean": 2.96, "tensor": [[2.77, 0.66, 0], [-0.66, 2.77, 0], [0, 0, 3.35]]}, {"site": "Ru", "mean": 3.49, "tensor": [[3.72, -0.02, 0], [0.02, 3.72, 0], [0, 0, 3.04]]}, {"site": "O1", "mean": -1.28, "tensor": [[-1.01, -0.03, 0], [0.03, -1.01, 0], [0, 0, -1.81]]}, {"site": "O2", "mean": -1.67, "tensor": [[-1.52, -0.8, 0.08], [-0.7, -2.17, 0.5], [0.12, 0.58, -1.31]]}], "infrared_active_frequencies_cm-1": [27, 92, 93, 115, 145, 179, 220, 256, 304, 766, 784, 844], "permittivity_that_each_adds": null, "other_optical_frequencies_cm-1": [93, 101, 156, 197, 259, 308, 316, 779, 797, 851], "highest_polar_longitudinal_frequency_cm-1": 845}, "structure": {"cell": {"a": 5.5, "c": 22.365}, "sites": [["Ba", "3a", 0, 0, 0], ["Sr", "3b", 0, 0, 0.5], ["Ru", "6c", 0, 0, 0.2523], ["O", "6c", 0, 0, 0.3314], ["O", "18f", 0.0036, 0.3801, 0.4354]], "relaxed_in": "r²SCAN", "starting_structure": "a calculated one from the Alexandria database"}, "ground_state": {"method": "r²SCAN", "program": "dft", "energy_above_hull_meV_per_atom": 78, "magnetic_order": "antiferromagnetic"}, "notes_on_the_results": {"notes": ["The static permittivity is too unsure to count as a result. It rests on a polar vibration so soft, at 27 cm⁻¹, that a small error in the forces would change it by more than a fifth. As calculated, the static permittivity would be 47.8 in the plane of a and b and 10.3 along c, with a mean of 35.3. The polar vibrations' mean frequency, weighted by what each adds and taken over inverse squares, is only roughly 30 cm⁻¹.", "The lowest optical vibration's kinetic energy is 56% O and 36% Ba, and the highest one's 100% O.", "Where the gap without exact exchange is narrow or closed, as it is here, HSE06's electronic permittivity can be far off.", "The structure's symmetry forbids piezoelectricity.", "For comparison, the crystal was relaxed again and calculated wholly in PBEsol, with a U of 3.5 eV on Ru. Its volume there is 2.3% smaller. Its gap on the k-mesh is then 1.21 eV. That gives a mean electronic permittivity of 4.15 and no firm static one, with the lowest vibration at 27i cm⁻¹. That relaxation, and any run in PBEsol with phonons or Berry phases, count in this record's times, but not in its values.", "The remaining notes are on the crystal's structure and ground state.", "Without a U, the gap in r²SCAN of a compound with moments on an open d shell can be several times too narrow.", "The ground state leaves out spin–orbit coupling, which is strong on Ru, and can change or remove the moments, and with them the order and any gap."]}, "run_times": {"this_property": ["r²SCAN finite-difference Γ-point phonons with their ground state, 2 runs (24 atoms, spin-polarised): 6.9 min (98 k-points) and 32 min (324 k-points) on 16 vCPUs (Intel Xeon).", "r²SCAN single point with Berry-phase polarisation, 13 runs (24 atoms, 7×7×7 k-mesh, spin-polarised): 24 s to 4.8 min each on 16 vCPUs, summing to 46 min.", "HSE06 single point (24 atoms, 25 k-points, spin-polarised): 21 s on 16 vCPUs (AMD EPYC).", "HSE06 DFPT permittivity and Born charges with their ground state (24 atoms, 25 k-points, further k-points of its own for the field's response, spin-polarised): 7.1 min on 32 vCPUs (Intel Xeon).", "PBEsol+U single point, 4 runs (24 atoms, spin-polarised): from 5 s (16 k-points, light settings) to 11 s (49 k-points) on 4 vCPUs (Intel Xeon), summing to 31 s.", "PBEsol+U single point (24 atoms, 98 k-points, spin-polarised): 13 s on 16 vCPUs (Intel Xeon).", "PBEsol+U search for the lowest filling of the orbitals, 2 runs (24 atoms, 16 k-points, spin-polarised, light settings): 5 to 9 s each on 4 vCPUs (Intel Xeon).", "PBEsol+U relaxation (24 atoms, 49 k-points, spin-polarised, 7 steps): 16 s on 16 vCPUs (Intel Xeon).", "PBEsol+U single point with band energies, 2 runs (24 atoms, 98 k-points, spin-polarised): 25 s (bands at 55 k-points) and 34 s (bands at 60 k-points) on 16 vCPUs (Intel Xeon).", "PBEsol+U DFPT Γ-point phonons, permittivity and Born charges with their ground state (24 atoms, 98 k-points, further k-points of its own for the field's response, spin-polarised): 2.4 min on 16 vCPUs (AMD EPYC).", "Together these used 27 vCPU-hours."]}}